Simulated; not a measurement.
{"title": "First ligand exchange, on α-cristobalite SiO₂(101) with 4.9 single silanols per nm²: SiMe₃(NC₄H₈) binds at O–H and loses NC₄H₈ as pyrrolidine", "sort": "first ligand exchange", "process": "Steps of this sort occur in an inhibitor's adsorption for area-selective deposition. These molecules and this surface are one of many combinations that were calculated for comparison, and need not be a working process.", "equation": "O–H* + SiMe₃(NC₄H₈) → O–SiMe₃* + pyrrolidine", "notation": "A star marks what is bound to the surface. Me is methyl and NC₄H₈ is pyrrolidino.", "surface": "α-cristobalite SiO₂(101) with 4.9 single silanols per nm²", "molecules": ["SiMe₃(NC₄H₈), trimethyl(pyrrolidino)silane", "pyrrolidine"], "series": [{"series": "on several surfaces: SiMe₃(NC₄H₈) binds at X–H and loses NC₄H₈ as pyrrolidine", "what_changes": "the surface", "here": "α-cristobalite SiO₂(101) with 4.9 single silanols per nm²"}, {"series": "on α-cristobalite SiO₂(101) with 4.9 single silanols per nm²: SiMe₃L binds at O–H and loses L as HL", "what_changes": "the ligand L", "here": "NC₄H₈"}, {"series": "on α-cristobalite SiO₂(101) with 4.9 single silanols per nm²: SiMe₃(NC₄H₈) binds at O–H and loses L as HL", "what_changes": "which ligand L reacts", "here": "NC₄H₈"}], "method": {"slab": "The slab was cut from the bulk crystal, with two sheets of tetrahedra. Its lowest layers are held at the bulk's places, and their cut bonds are capped with H. Its top was annealed with the learned potential PET-MAD-S 1.6, and r²SCAN+rVV10 then chose among several forms. The cell has r²SCAN+rVV10's own lattice constants. For this record DFT relaxed all but the 40 held atoms of the slab's 112 (Si₃₂H₁₆O₆₄), in a periodic cell of 12.86 by 12.86 Å at 99° (1.63 nm²) that is 27.5 Å high.", "dft": "Plane-wave PAW DFT in our DFT code, with a cutoff of 540 eV (around which the plane waves fade out), the Γ point alone, Gaussian smearing of 0.01 eV and a dipole correction. Each gas is one molecule in a box, at the same cutoff. Structures were converged on r²SCAN+rVV10's own forces, to 0.03 eV/Å unless a doubt says otherwise, by our optimiser, in which a learned potential only chooses the next point. Each energy is then a single point with a search for lower electronic states, magnetic ones included. The values in HSE06-D3(BJ), rev-vdW-DF2, RPBE and ωB97M-V are such single points on r²SCAN+rVV10's structures, and not those methods' own minima or saddles. RPBE has no dispersion term, so can put a state that dispersion binds, as it does a large adsorbed molecule, far too high.", "search": "Paths were searched with the potential PET-MAD (PET-MAD-S 1.6, learned from r²SCAN without spin), with D3(BJ) added. From 4 choices of reacting atoms it relaxed 235 poses with the bonds half made, tried to climb from 34 of them to saddles, and drove the bonds from 20 other starts, and found 27 paths, repeats included. The choices were of these sorts: at an OH bonded to one Si, with that group's own hydrogen; at an OH bonded to one Si, whose proton is passed on by an OH bonded to one Si. A second learned potential made 136 further searches for saddles and relaxed 200 poses of the adsorbed gas. The path that is given began as the second potential's proposal. 6 of the lowest paths were then tried in DFT. The record gives one that runs downhill from the gas if there is one, and otherwise the lowest, preferring those without side reactions. Each saddle has a negative curvature in DFT, and was followed down on both sides. A lower path, or another reaction altogether, may exist. Any barrier between the gas and the path's start wasn't searched for in DFT.", "clusters": "A value “on a cluster” is the slab's in ωB97M-V, plus the named method's less ωB97M-V's on C7H21NOSi2, which is cut from each structure around the reacting atoms, with H on its 3 cut bonds. A gas is its own cluster. Those runs are our DFT code's, all-electron and scalar-relativistic, with the functionals in x2c-TZVPPall with added diffuse functions, and with no counterpoise correction. CCSD(T) is on restricted Hartree–Fock orbitals, with a frozen core and frozen natural orbitals, in x2c-TZVPPall, and MP2 adds the step to x2c-QZVPPall with diffuse functions, without extrapolating. Whatever the cluster leaves out, such as most of a molecule's binding by dispersion, stays the hybrid's. As a test of the cut, the change from r²SCAN+rVV10 to ωB97M-V in the barrier differs by 0.13 eV between cluster and slab, or 26% of that value.", "zero_point_terms": "They are harmonic, from the vibrations of 10 atoms at and around the reacting bonds, with all the others held. Each is for r²SCAN+rVV10's own states, and needn't suit a method whose value is between others. None is given for a value whose free molecule isn't wholly among those atoms. ", "warnings": "The optimiser's points go through the program's interface for dynamics, which can warn of a trajectory's energy whenever the search jumps to an unrelated structure. A real change of electronic state at a given structure shows against its single point, and is then listed as a doubt."}, "known_errors": ["This sort of step missed our check against measurements. Against 4 measured apparent activation energies, of silanes with silica's OH and of water with Al–CH₃, with zero-point terms added, r²SCAN+rVV10 was off by 0.27 eV on average (31% of their mean size), and too low in 2. On the same structures the error was 0.26 eV (30%) in HSE06-D3(BJ), 0.28 eV (33%) in rev-vdW-DF2, 0.48 eV (56%) in RPBE. Of 5 differences over 0.3 eV between those cases, r²SCAN+rVV10 had the right sign in 3, and was off by 0.45 eV (55%) on average. One reference was measured in supercritical CO₂, and one is our slope through two measured rates. No barrier of a metal precursor, or on a nitride, was checked. As a rough test of energies, one molecule's ligand exchanges in r²SCAN+rVV10 released this share of a whole cycle's measured heat, which includes the film's condensation: 72% for Al₂O₃.", "In 97 random steps of this kind, searched with one potential, a second search with twice the tries found a path more than 0.1 eV lower, or one with no barrier, in 16, where barriers averaged 0.9 eV. Three slower ones hadn't ended, and neither search can find a mechanism that wasn't among its routes.", "On our structures, mostly of non-metals, VASP's single points repeated 133 of r²SCAN+rVV10's barriers to 0.008 eV on average (1% of their mean size), and 159 reaction energies to 0.012 eV (1%). A finer k-mesh moved such values by under 0.01 eV on average (under 1%), and by 0.17 eV at most.", "Energies are electronic ones, extrapolated to no smearing, with no zero-point, thermal or entropy terms and no spin–orbit coupling. They hold for this slab and coverage, and the slab's size wasn't varied for this case."], "doubts": ["Some of these results are doubtful; see the notes after them."], "reacting_bonds": {"site_and_mechanism": "at an OH bonded to one Si, with that group's own hydrogen", "bonds_to_form": ["H109–N129", "Si113–O105"], "bonds_to_break": ["O105–H109"], "bonds_free_to_break_or_stay": ["Si113–N129"]}, "outcome": "One saddle was found on the path.", "values": [{"quantity": "barrier", "definition": "The energy of the saddle less that of the adsorbed complex. The path itself starts 0.06 eV above the latter, and no barrier between those two was calculated.", "eV": {"r²SCAN+rVV10": 0.5, "CCSD(T) on a cluster": 0.45, "HSE06-D3(BJ)": 0.54, "rev-vdW-DF2": 0.5, "RPBE": 0.64, "ωB97M-V": 0.41}, "agreement": "The slab's 4 methods with dispersion span 0.13 eV, or 26% of r²SCAN+rVV10's value.", "zero_point_term_to_add_eV": {"r²SCAN+rVV10": 0.04}}, {"quantity": "saddle's energy from the gas", "definition": "The energy of the saddle less that of the reactants apart. It's negative where the saddle lies below the gas's level.", "eV": {"r²SCAN+rVV10": -0.59, "CCSD(T) on a cluster": -0.59, "HSE06-D3(BJ)": -0.57, "rev-vdW-DF2": -0.51, "RPBE": 0.72, "ωB97M-V": -0.64}, "agreement": "The slab's 4 methods with dispersion agree on the sign, and span 0.13 eV, or 22% of r²SCAN+rVV10's value. RPBE, without dispersion, has the opposite sign to r²SCAN+rVV10."}, {"quantity": "reverse barrier", "definition": "The energy of the saddle less that of the path's end.", "eV": {"r²SCAN+rVV10": 0.02, "CCSD(T) on a cluster": 0.03, "HSE06-D3(BJ)": 0.04, "rev-vdW-DF2": -0.02, "RPBE": -0.02, "ωB97M-V": 0.01}, "agreement": "The slab's 4 methods with dispersion lie on both sides of zero, and span 0.06 eV.", "zero_point_term_to_add_eV": {"r²SCAN+rVV10": -0.02}}, {"quantity": "largest rise", "definition": "Each method's own largest rise from one state to a later one, between the reactants and the products, among the states that it calculated. In r²SCAN+rVV10 it's from the adsorbed complex to the saddle.", "eV": {"r²SCAN+rVV10": 0.5, "CCSD(T) on a cluster": 0.45, "HSE06-D3(BJ)": 0.54, "rev-vdW-DF2": 0.52, "RPBE": 0.73, "ωB97M-V": 0.41}, "agreement": "The slab's 4 methods with dispersion span 0.13 eV, or 26% of r²SCAN+rVV10's value.", "zero_point_term_to_add_eV": {"r²SCAN+rVV10": 0.04}}, {"quantity": "adsorption energy", "definition": "The energy of the adsorbed complex less that of the reactants apart. It's negative where the gas binds, before it reacts. Only places near the reacting sites were searched.", "eV": {"r²SCAN+rVV10": -1.09, "CCSD(T) on a cluster": -1.05, "HSE06-D3(BJ)": -1.11, "rev-vdW-DF2": -1.01, "RPBE": 0.07, "ωB97M-V": -1.04}, "agreement": "The slab's 4 methods with dispersion agree on the sign, and span 0.10 eV, or 9% of r²SCAN+rVV10's value. RPBE, without dispersion, has the opposite sign to r²SCAN+rVV10."}, {"quantity": "reaction energy", "definition": "The energy of the products apart less that of the reactants apart. It's negative where the step releases energy. The surface after was relaxed from this path's end, and may not be in its lowest form.", "eV": {"r²SCAN+rVV10": -0.86, "CCSD(T) on a cluster": -0.87, "HSE06-D3(BJ)": -0.92, "rev-vdW-DF2": -0.76, "RPBE": -0.65, "ωB97M-V": -0.86}, "agreement": "The slab's 4 methods with dispersion agree on the sign, and span 0.16 eV, or 19% of r²SCAN+rVV10's value. RPBE, without dispersion, has the same sign as r²SCAN+rVV10."}, {"quantity": "reaction energy to the lowest product found", "definition": "The same equation's energy, to the lowest product of a separate search over sites and conformers, which a learned potential proposed and DFT relaxed. No path to that product was calculated. This case's series take this value. Its route or site, before it relaxed: at an OH bonded to one Si, with that group's own hydrogen. In it O98 is bonded to Si74 and Si113; Si113 is bonded to O98, C122, C118 and C114. It's the lower of the two in r²SCAN+rVV10, but in RPBE the product of the plain reaction energy lies lower.", "eV": {"r²SCAN+rVV10": -0.95, "HSE06-D3(BJ)": -1.02, "rev-vdW-DF2": -0.87, "RPBE": -0.61, "ωB97M-V": -0.96}, "agreement": "The slab's 4 methods with dispersion agree on the sign, and span 0.15 eV, or 16% of r²SCAN+rVV10's value. RPBE, without dispersion, has the same sign as r²SCAN+rVV10."}, {"quantity": "reaction energy before anything leaves", "definition": "The energy of the path's end less that of the reactants apart.", "eV": {"r²SCAN+rVV10": -0.61, "CCSD(T) on a cluster": -0.63, "HSE06-D3(BJ)": -0.61, "rev-vdW-DF2": -0.49, "RPBE": 0.73, "ωB97M-V": -0.64}, "agreement": "The slab's 4 methods with dispersion agree on the sign, and span 0.15 eV, or 25% of r²SCAN+rVV10's value. RPBE, without dispersion, has the opposite sign to r²SCAN+rVV10."}, {"quantity": "desorption energy of what leaves", "definition": "The energy of the products apart less that of the path's end. It includes the surface's relaxation afterwards, and no barrier to it was searched for.", "eV": {"r²SCAN+rVV10": -0.25, "CCSD(T) on a cluster": -0.24, "HSE06-D3(BJ)": -0.32, "rev-vdW-DF2": -0.27, "RPBE": -1.38, "ωB97M-V": -0.21}, "agreement": "The slab's 4 methods with dispersion agree on the sign, and span 0.11 eV, or 44% of r²SCAN+rVV10's value. RPBE, without dispersion, has the same sign as r²SCAN+rVV10."}], "notes": ["No rate is given, since the barrier or the vibrations that were calculated don't support one."], "states": {"about": "All of these are r²SCAN+rVV10's, unless a key names another method. An atom's number is its place in the cell, and a bonded neighbour is any atom within about 1.3 times the sum of the covalent radii, which at a saddle can be a mere contact. Energies count from the surface before the step, with any arriving gas far away. An imaginary wavenumber is from DFT's curvature along a direction that the optimiser's model gave, so its size is a lower limit. Stiff vibrations are the harmonic ones above 1300 cm⁻¹, of the atoms around the reacting bonds alone. A slab's gap and edges are those of the whole thin slab at its k-points, surface states and underside included, so they aren't the material's own. Where a molecule has no bound empty level, its LUMO is a state of its box. The dipole is the whole cell's, and is positive where its positive end is on top.", "in_order": [{"state": "the surface before the step", "is": "a minimum", "lengths_Å": {"O105–H109": 0.96}, "stiff_vibrations_per_cm": [3799], "bonded_neighbours_Å": {"O105": "H109 0.96, Si81 1.63", "H109": "O105 0.96"}, "bader_charges_e": {"O105": -1.45, "H109": 0.62}, "gap_eV": {"r²SCAN+rVV10": 6.72, "HSE06-D3(BJ)": 7.77}, "band_edges_from_the_vacuum_eV": {"r²SCAN+rVV10": {"highest_filled": -8.31, "lowest_empty": -1.59}, "HSE06-D3(BJ)": {"highest_filled": -9.17, "lowest_empty": -1.4}}, "dipole_e_Å": -0.08}, {"state": "the arriving gas", "is": "a molecule of SiC₇H₁₇N", "lengths_Å": {"Si113–N129": 1.73}, "bonded_neighbours_Å": {"Si113": "N129 1.73, C118 1.87, C114 1.87, C122 1.88", "N129": "C128 1.46, C130 1.46, Si113 1.73"}, "bader_charges_e": {"Si113": 3.02, "N129": -1.5}, "homo_lumo_gap_eV": {"r²SCAN+rVV10": 4.8, "HSE06-D3(BJ)": 5.15}}, {"state": "the adsorbed complex", "is": "a minimum off the path, the lowest that was found with the gas whole, which may lie at another site", "energy_eV": -1.09, "lengths_Å": {"Si113–N129": 1.77, "N129–H102": 1.52, "Si113–H102": 2.66}, "stiff_vibrations_per_cm": [3776], "bonded_neighbours_Å": {"H102": "O98 1.05", "Si113": "N129 1.77, C118 1.86, C114 1.86, C122 1.87", "N129": "C130 1.49, C128 1.49, Si113 1.77"}, "bader_charges_e": {"H102": 0.62, "Si113": 3.0, "N129": -1.45, "sum over the atoms from the gas": 0.12}, "gap_eV": {"r²SCAN+rVV10": 4.81, "HSE06-D3(BJ)": 5.66}, "dipole_e_Å": 0.43}, {"state": "the path's start", "is": "a minimum", "energy_eV": -1.04, "lengths_Å": {"H109–N129": 1.44, "Si113–O105": 3.4, "O105–H109": 1.09, "Si113–N129": 1.77}}, {"state": "the saddle", "is": "a saddle", "energy_eV": -0.59, "lengths_Å": {"H109–N129": 1.02, "Si113–O105": 2.23, "O105–H109": 2.09, "Si113–N129": 1.9}, "angles_deg": {"O105–H109–N129": 109, "Si113–N129–H109": 105, "H109–O105–Si113": 67, "N129–Si113–O105": 78}, "imaginary_wavenumber_per_cm": 76, "stiff_vibrations_per_cm": [1402, 3447], "bonded_neighbours_Å": {"O105": "Si81 1.58, Si113 2.23", "H109": "N129 1.02", "Si113": "C118 1.87, C114 1.88, C122 1.91, N129 1.90, O105 2.23", "N129": "H109 1.02, C128 1.51, C130 1.52, Si113 1.90"}, "bader_charges_e": {"O105": -1.61, "H109": 0.45, "Si113": 2.98, "N129": -1.27}, "gap_eV": {"r²SCAN+rVV10": 5.44, "HSE06-D3(BJ)": 6.24}, "dipole_e_Å": 0.49}, {"state": "the path's end", "is": "a minimum", "energy_eV": -0.61, "lengths_Å": {"H109–N129": 1.02, "Si113–O105": 1.93, "O105–H109": 2.18, "Si113–N129": 1.96}, "stiff_vibrations_per_cm": [1303, 1407, 3480], "bonded_neighbours_Å": {"O105": "Si81 1.59, Si113 1.93", "H109": "N129 1.02", "Si113": "C118 1.88, C114 1.90, C122 1.94, O105 1.93, N129 1.96", "N129": "H109 1.02, C128 1.51, C130 1.52, Si113 1.96"}, "bader_charges_e": {"O105": -1.66, "H109": 0.42, "Si113": 3.02, "N129": -1.23}, "gap_eV": {"r²SCAN+rVV10": 4.88, "HSE06-D3(BJ)": 5.66}, "dipole_e_Å": 0.26}, {"state": "the surface after the step", "is": "a minimum", "lengths_Å": {"Si113–O105": 1.66}, "bonded_neighbours_Å": {"O105": "Si81 1.61, Si113 1.66", "Si113": "O105 1.66, C122 1.86, C118 1.86, C114 1.87"}, "bader_charges_e": {"O105": -1.69, "Si113": 3.05}, "gap_eV": {"r²SCAN+rVV10": 6.2, "HSE06-D3(BJ)": 6.99}, "band_edges_from_the_vacuum_eV": {"r²SCAN+rVV10": {"highest_filled": -7.35, "lowest_empty": -1.15}, "HSE06-D3(BJ)": {"highest_filled": -8.03, "lowest_empty": -1.04}}, "dipole_e_Å": 0.34}, {"state": "the leaving gas", "is": "a molecule of C₄H₉N", "lengths_Å": {"H109–N129": 1.02}, "stiff_vibrations_per_cm": [1446, 3471], "bonded_neighbours_Å": {"H109": "N129 1.02", "N129": "H109 1.02, C128 1.47, C130 1.47"}, "bader_charges_e": {"H109": 0.33, "N129": -1.0}, "homo_lumo_gap_eV": {"r²SCAN+rVV10": 5.29, "HSE06-D3(BJ)": 5.73}}]}, "structures": {"about": "Positions in Å of the reacting groups and the atoms that hold them, with the vacuum along +z. The slab is periodic in its plane, so two bonded atoms may be printed a cell apart. The minima and saddles are r²SCAN+rVV10's.", "the path's start": "Si81 5.02 12.21 12.76; O105 4.75 11.41 14.12; H109 5.31 11.62 15.04; Si113 4.86 11.42 17.53; C114 3.41 12.57 17.28; H115 3.69 13.61 17.41; H116 3.00 12.45 16.28; H117 2.62 12.34 18.00; C118 4.38 9.64 17.26; H119 3.95 9.49 16.27; H120 5.24 8.97 17.35; H121 3.64 9.33 17.99; C122 5.63 11.66 19.21; H123 4.91 11.41 20.00; H124 6.50 11.02 19.35; H125 5.94 12.70 19.38; C126 8.01 13.19 15.93; C127 8.21 11.80 15.33; C128 7.23 10.95 16.11; N129 6.04 11.83 16.26; C130 6.51 13.25 16.21; H131 8.57 13.27 16.87; H132 8.35 13.99 15.28; H133 7.94 11.81 14.27; H134 9.24 11.44 15.41; H135 6.94 10.03 15.59; H136 7.65 10.67 17.09; H137 6.29 13.78 17.15; H138 5.97 13.78 15.42", "the saddle": "Si81 4.99 12.20 12.78; O105 4.79 11.41 14.14; H109 6.74 12.04 14.60; Si113 5.04 12.05 16.27; C114 3.91 13.45 15.76; H115 4.37 14.11 15.02; H116 3.02 13.02 15.29; H117 3.60 14.06 16.61; C118 4.42 10.31 16.57; H119 3.49 10.13 16.02; H120 5.13 9.57 16.21; H121 4.25 10.13 17.63; C122 5.48 12.58 18.05; H123 4.54 12.55 18.61; H124 6.17 11.91 18.57; H125 5.87 13.60 18.16; C126 8.83 13.09 16.59; C127 9.11 11.67 16.10; C128 7.72 11.05 16.10; N129 6.82 12.16 15.61; C130 7.56 13.47 15.84; H131 8.65 13.09 17.67; H132 9.64 13.78 16.37; H133 9.51 11.68 15.08; H134 9.80 11.11 16.73; H135 7.60 10.18 15.46; H136 7.41 10.80 17.12; H137 6.92 14.17 16.36; H138 7.80 13.88 14.86", "the path's end": "Si81 5.03 12.22 12.79; O105 4.87 11.49 14.19; H109 6.94 12.09 14.52; Si113 5.03 12.03 16.05; C114 3.83 13.45 15.68; H115 4.27 14.18 15.00; H116 2.95 13.03 15.16; H117 3.51 13.97 16.58; C118 4.43 10.29 16.48; H119 3.56 10.00 15.90; H120 5.21 9.56 16.25; H121 4.19 10.19 17.54; C122 5.44 12.58 17.86; H123 4.50 12.51 18.40; H124 6.15 11.95 18.40; H125 5.78 13.62 17.98; C126 8.84 13.15 16.65; C127 9.16 11.73 16.18; C128 7.78 11.11 16.10; N129 6.91 12.20 15.53; C130 7.61 13.52 15.83; H131 8.60 13.15 17.72; H132 9.65 13.86 16.48; H133 9.63 11.75 15.19; H134 9.82 11.19 16.85; H135 7.71 10.23 15.46; H136 7.41 10.86 17.09; H137 6.92 14.19 16.33; H138 7.90 13.95 14.87"}, "notes_on_the_results": {"doubts": ["The products apart lie below the path's end, so the surface or the molecule has rearranged, and the desorption energy is no plain binding energy.", "Another proposed path, which might be lower, came to nothing in DFT. The path has a hump, at which no saddle was found.", "At the path's end what is to leave is still bonded to an overfull atom (Si113–N129). No sound way on from there was found, so a higher saddle may follow."]}, "run_times": ["search for the step's paths with the learned potential PET-MAD and D3(BJ) (138 atoms): 5,790 s on 16 vCPUs (Intel Xeon).", "first guesses at the step's saddles with the learned potential PET-MAD and D3(BJ) (138 atoms): 368 s on 16 vCPUs (Intel Xeon).", "searches for saddles and their ends with a learned potential, and not DFT, 3 runs (138 atoms): 10 to 241 s each on one shared H100.", "turning groups about their bonds, with no energies: 2 s on 4 vCPUs (AMD EPYC).", "relaxations with a learned potential, and not DFT, 2 runs (124 to 138 atoms): 17 to 33 s each on one shared H100.", "checks of the proposed structures with the learned potential PET-MAD and D3(BJ), 2 runs (138 atoms): 80 to 312 s each on 8 vCPUs (AMD EPYC).", "r²SCAN+rVV10 relaxation in our DFT code, with the learned potential PET-MAD choosing the steps, 11 runs (112 to 138 atoms): 40 to 261 s each on 16 vCPUs (AMD EPYC, Intel Xeon).", "r²SCAN+rVV10 single point in our DFT code, with a search for lower electronic states, 14 runs (112 to 138 atoms): 43 to 112 s each on 16 vCPUs (AMD EPYC).", "r²SCAN+rVV10 relaxation of a molecule in our DFT code, with the learned potential PET-MAD choosing the steps, 3 runs (14 to 26 atoms): 42 to 70 s each on 8 vCPUs (AMD EPYC).", "r²SCAN+rVV10 single point of a molecule in our DFT code, with a search for lower electronic states, 3 runs (14 to 26 atoms): 36 to 56 s each on 8 vCPUs (AMD EPYC).", "r²SCAN+rVV10 search for saddles and their ends in our DFT code, with the learned potential PET-MAD choosing the steps, 2 runs (138 atoms): 909 to 4,548 s each on 16 vCPUs (AMD EPYC).", "search for the lowest product with the learned potential PET-MAD and D3(BJ) (138 atoms): 785 s on 16 vCPUs (AMD EPYC).", "rev-vdW-DF2 single point in our DFT code, with a search for lower electronic states, 2 runs (112 to 124 atoms): 34 to 60 s each on 16 vCPUs (AMD EPYC).", "RPBE single point in our DFT code, with a search for lower electronic states, 2 runs (112 to 124 atoms): 29 to 47 s each on 16 vCPUs (AMD EPYC).", "HSE06-D3(BJ) single point in our DFT code, with a search for lower electronic states, 2 runs (112 to 124 atoms): 17 to 18 s each on one H200.", "ωB97M-V single point in our DFT code, with a search for lower electronic states, 2 runs (112 to 124 atoms): 28 to 29 s each on one H200.", "rev-vdW-DF2 single point of a molecule in our DFT code, with a search for lower electronic states, 2 runs (14 to 26 atoms): 31 to 54 s each on 8 vCPUs (AMD EPYC, Intel Xeon).", "RPBE single point of a molecule in our DFT code, with a search for lower electronic states, 2 runs (14 to 26 atoms): 15 to 33 s each on 8 vCPUs (AMD EPYC, Intel Xeon).", "HSE06-D3(BJ) single point of a molecule in our DFT code, with a search for lower electronic states (26 atoms): 10 s on one H200.", "ωB97M-V single point of a molecule in our DFT code, with a search for lower electronic states (26 atoms): 15 s on one H200.", "HSE06-D3(BJ) single point of a molecule in our DFT code, with a search for lower electronic states (14 atoms): 39 s on 8 vCPUs (AMD EPYC).", "ωB97M-V single point of a molecule in our DFT code, with a search for lower electronic states (14 atoms): 91 s on 8 vCPUs (AMD EPYC).", "rev-vdW-DF2 single points on 4 structures in our DFT code, with a search for lower electronic states (138 atoms): 150 s on 16 vCPUs (AMD EPYC).", "RPBE single points on 4 structures in our DFT code, with a search for lower electronic states (138 atoms): 194 s on 16 vCPUs (AMD EPYC).", "HSE06-D3(BJ) single points on 4 structures in our DFT code, with a search for lower electronic states (138 atoms): 55 s on one H200.", "ωB97M-V single points on 4 structures in our DFT code, with a search for lower electronic states (138 atoms): 102 s on one H200.", "r²SCAN+rVV10 force constants by finite differences in our DFT code, 5 runs (112 to 138 atoms): 117 to 849 s each on 16 vCPUs (AMD EPYC).", "r²SCAN+rVV10 force constants by finite differences in our DFT code, 2 runs (14 to 26 atoms): 118 to 711 s each on 8 vCPUs (AMD EPYC, Intel Xeon).", "single points of a molecule or a capped cluster in HSE06-D3(BJ), ωB97M-V, r²SCAN+rVV10, in a triple-zeta basis, in our DFT code, 7 runs (6 to 32 atoms): 5 to 41 s each on 8 vCPUs (AMD EPYC).", "CCSD(T) of a molecule or a capped cluster in a triple-zeta basis, with MP2 in a quadruple-zeta one, in our DFT code, 2 runs (6 to 14 atoms): 7 to 63 s each on 8 vCPUs (AMD EPYC).", "CCSD(T) of a molecule or a capped cluster in a triple-zeta basis, with MP2 in a quadruple-zeta one, in our DFT code, 2 runs (18 to 26 atoms): 57 to 237 s each on 16 vCPUs (AMD EPYC).", "CCSD(T) of a molecule or a capped cluster in a triple-zeta basis, with MP2 in a quadruple-zeta one, in our DFT code, 3 runs (32 atoms): 259 to 282 s each on 32 vCPUs (AMD EPYC)."]}